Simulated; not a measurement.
{"formula": "Ba2MnSi2O7", "space_group": "C2/c", "property": "effective masses", "method": {"name": "r²SCAN+U without spin–orbit coupling or phonons, as the bare bands' conductivity masses, averaged over each edge's carriers at 300 K", "program": "The DFT code and BoltzTraP2 26.3.1"}, "notes": ["A carrier's mass is the harmonic mean over directions.", "The distance to the next band is the least at one k-point, among the states within 0.1 eV of the edge.", "The moments are held in their order, which a real crystal may have lost at 300 K. Another order, even of nearly the same energy, can halve or double a heavy mass.", "Values are capped at 50 mₑ. A heavier mass is only rough, and the interpolation's noise can make it far too light.", "These masses can depend strongly on the U, and with the same U two codes differed by a quarter in one of our tests. Real carriers in such a crystal may hop as small polarons, which are left out.", "Coordinates of k are in the reciprocal axes of the conventional cell.", "The remaining notes are on the crystal's structure and ground state.", "In our tests on oxides of divalent Mn or Ni, the gap in r²SCAN with a U was mostly too narrow, by up to 1.8 eV.", "r²SCAN+U can choose the wrong magnetic order, or give one to a crystal that really has none."], "caution": "Some of these results are doubtful; see the notes after them.", "values": {"electron_mass_mₑ": 0.46, "electron_masses_by_direction_mₑ": {"along b": 0.44, "at 13° from c": 0.47, "at 13° from the normal to the bc plane": 0.49}, "electron_density_of_states_mass_mₑ": 0.46, "effective_density_of_conduction_states_at_300_K_per_cm3": 7.7e+18, "conduction_bottom_at": "Γ", "distance_to_the_next_conduction_band_of_its_spin_eV": 0.92, "hole_mass_mₑ": 50, "hole_masses_by_direction_mₑ": {"at 16° from a": 35, "along b": "over 50", "at 16° from the normal to the ab plane": "over 50"}, "hole_density_of_states_mass_mₑ": 20, "effective_density_of_valence_states_at_300_K_per_cm3": 2.2e+21, "valence_top_at": "near k = (0.67, 0, −0.56)", "distance_to_the_next_valence_band_of_its_spin_eV": 0.17}, "structure": {"cell": {"a": 8.539, "b": 10.72, "c": 8.626, "beta": 111.48}, "sites": [["Ba", "8f", 0.2255, 0.0419, 0.4739], ["Mn", "4e", 0, 0.7387, 0.25], ["Si", "8f", 0.113, 0.2848, 0.1398], ["O", "4e", 0, 0.3339, 0.25], ["O", "8f", 0.0269, 0.3558, 0.962], ["O", "8f", 0.1113, 0.1348, 0.1329], ["O", "8f", 0.2026, 0.153, 0.7633]], "relaxed_in": "r²SCAN+U (U = 1.7 eV on Mn)", "starting_structure": "a calculated one from the Open Quantum Materials Database"}, "ground_state": {"method": "r²SCAN+U", "program": "dft", "energy_above_hull_meV_per_atom": 7, "magnetic_order": "antiferromagnetic"}, "notes_on_the_results": {"notes": ["Holes, whose edge lies at a point near k = (0.67, 0, −0.56): 34.7 mₑ at 16° from a, 56 along b and 76 at 16° from the normal to the ab plane, with a harmonic mean of 50.0. Their density-of-states mass, with all bands and valleys, is 19.7 mₑ. At the edge's own wavevector, the next band of its spin lies 0.29 eV lower. Among the states within 0.1 eV of the edge, that vertical distance falls to about 0.17 eV.", "The remaining notes are on the crystal's structure and ground state.", "The crystal lies 7 meV per atom above another structure of this formula, one from OQMD in space group P-42_1m."], "on_the_method": {"known_error": "We have no test on magnets or on bands as narrow as its holes', whose masses depend strongly on the functional and the U, and whose real carriers often hop as small polarons."}}, "run_times": {"this_property": ["r²SCAN+U single point with band energies, 7 runs (24 atoms, 120 k-points, spin-polarised): from 34 s (bands at 1 k-point) to 3.2 min (bands at 320 k-points) on 16 vCPUs (AMD EPYC), summing to 12 min.", "BoltzTraP2, band interpolation and Boltzmann transport (24 atoms, 8 bands, 282 irreducible k-points): 11 s on 4 vCPUs (AMD EPYC).", "Together these used 3.1 vCPU-hours."]}}